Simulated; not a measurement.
{"formula": "Nb3CoAl3Si2", "space_group": "P-62m", "property": "plasma frequency and Fermi velocity", "method": {"name": "r²SCAN", "program": "The DFT code and BoltzTraP2 26.3.1", "known_error": "In our tests on 28 metals, its plasma frequencies missed the measured ones by 13% in the median and were mostly too high, most of all in the magnets Fe and FeSn, at 1.7 and 2.6 times the measured."}, "notes": ["BoltzTraP2 interpolated the bands from 336 irreducible k-points. The sums over the Fermi surface are at 300 K, without spin–orbit coupling. The plasma frequency is Drude's, unscreened. All electrons are taken to have one mean free path λ, which isn't calculated. Correlations that make electrons heavier are left out.", "The remaining notes are on the crystal's structure and ground state.", "r²SCAN puts the magnetic metals Cr, Fe and Co too low in energy beside many of their compounds, so one that has been made can seem unstable, most of all where that element is among its competing phases."], "values": {"plasma_frequency_eV": 2.73, "rms_fermi_velocity_1e5_m_per_s": 3.43, "resistivity_times_mean_free_path_1e-16_ohm_m2": 23.5, "lowest_plasma_frequency_eV": 2.41, "highest_plasma_frequency_eV": 3.28, "resistivity_times_mean_free_path_along_best_axis_1e-16_ohm_m2": 15.6, "resistivity_times_mean_free_path_along_worst_axis_1e-16_ohm_m2": 31.6}, "structure": {"cell": {"a": 6.557, "c": 3.531}, "sites": [["Nb", "3f", 0.4059, 0, 0], ["Co", "1a", 0, 0, 0], ["Al", "3g", 0.7555, 0, 0.5], ["Si", "2d", "1/3", "2/3", 0.5]], "relaxed_in": "r²SCAN", "starting_structure": "a calculated one from the Alexandria database"}, "ground_state": {"method": "r²SCAN", "program": "dft", "energy_above_hull_meV_per_atom": 82, "magnetic_order": "none"}, "notes_on_the_results": {"notes": ["The plasma frequency is 2.41 eV in the ab plane and 3.28 along c, with a root mean square of 2.73. On their own k-mesh, these sums have 0.35 states per eV and atom at the Fermi level.", "The resistivity times λ is 31.6 × 10⁻¹⁶ Ω m² in the ab plane and 15.6 along c, with a harmonic mean of 23.5."]}, "run_times": {"this_property": ["r²SCAN single point with band energies, 2 runs (9 atoms, 396 k-points): 17 s (bands at 140 k-points) and 31 s (bands at 56 k-points) on 4 vCPUs.", "r²SCAN single point with band energies, 3 runs (9 atoms, 396 k-points): from 7 s (bands at 336 k-points) to 15 s (bands at 320 k-points) on 16 vCPUs, summing to 35 s.", "BoltzTraP2, band interpolation and Boltzmann transport, 3 runs (9 atoms, 6 bands): from 3 s (56 irreducible k-points) to 3 s (336 irreducible k-points) on 4 vCPUs (Intel Xeon), summing to 9 s.", "Together these used 13 vCPU-minutes."]}}